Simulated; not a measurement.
{"formula": "Eu2IrH5", "space_group": "I4mm", "property": "refractive index and optical absorption", "method": {"name": "r²SCAN by independent particles, moved to HSE06's gap, without excitons, local fields, phonons or spin–orbit coupling", "program": "dft", "known_error": "In our test on PbTe, whose gap spin–orbit coupling nearly closes, this method falsely made it a solar cell of 28% efficiency."}, "notes": ["Spin–orbit coupling, which is left out, may change the gap and this spectrum.", "The onsets share the error of HSE06's gap. In our tests on three rock-salt chalcogenides of divalent europium, HSE06's gap was 1 to 1.5 eV narrower than the measured one, and we have no test on its other compounds.", "Coordinates of k are in the reciprocal axes of the conventional cell.", "The remaining notes are on the crystal's structure and ground state.", "r²SCAN can make the volume of a compound of divalent Eu 5% too small.", "r²SCAN puts europium's filled 4f states too high, so the real gap may be much wider than r²SCAN's.", "With spin–orbit coupling a gap in r²SCAN is usually too narrow, so it needn't be nearer the real one than the gap without.", "r²SCAN can choose the wrong magnetic order, or give one to a crystal that really has none."], "caution": "Some of these results are doubtful; see the notes after them.", "structure": {"cell": {"a": 5.226, "c": 7.703}, "sites": [["Eu", "4b", 0, 0.5, 0], ["Ir", "2a", 0, 0, 0.2451], ["H", "2a", 0, 0, 0.0133], ["H", "8c", 0.2277, 0.2277, 0.2544]], "relaxed_in": "r²SCAN", "starting_structure": "a calculated one, made by putting other elements into a structure from the Materials Project or the Crystallography Open Database and relaxing it with the learned potential PET-OMat"}, "values": {"refractive_index_at_long_wavelengths": 3.17, "electronic_permittivity": 10.1, "refractive_index_at_589_nm": 2.55, "refractive_index_at_589_nm_by_polarisation": {"across c": 2.49, "along c": 2.68}, "birefringence_at_long_wavelengths": 0.027, "birefringence_at_589_nm": 0.191, "abbe_number": null, "onset_of_direct_absorption_at_1_per_μm_eV": 1.06, "onset_above_band_gap_eV": 0.17, "onset_of_direct_absorption_at_10_per_μm_eV": 1.12, "direct_absorption_at_589_nm_per_μm": 30, "efficiency_of_an_ideal_solar_cell_0.5_μm_thick_by_direct_absorption_percent": 25.4}, "ground_state": {"method": "r²SCAN", "program": "dft", "energy_above_hull_meV_per_atom": 0, "magnetic_order": "ferromagnetic"}, "notes_on_the_results": {"notes": ["Spin–orbit coupling takes much of r²SCAN's gap, so this spectrum, which lacks it, may be far from the real one.", "Every transition is moved up by 0.84 eV, which makes the least direct gap 1.03 eV, as in HSE06. The band gap in HSE06 is 0.89 eV, and without phonons nothing is absorbed between the two.", "The transition across r²SCAN's least direct gap, at the zone-boundary point k = (0, 0, 1), is weak: its Kane energy 2|p|²/m is 0.05 eV, as a mean over polarisations (0.08 across c and 0.00 along c). That is summed over the 5 transitions within about 0.03 eV of the lowest. The first transition at that point whose mean Kane energy is 1 eV or more lies 2.36 eV higher. But absorption is strong just above that gap, so the transition across the least direct gap doesn't describe the edge.", "The polarisations' onsets lie close together: their spread, from where one reaches 1 per μm to where all do, is 0.03 eV.", "Up to 8 eV, the mean ε₂, smoothed by 0.1 eV, has peaks of 15 at 1.2 eV, 6.7 at 2.1 eV, 4.0 at 3.3 eV and 6.0 at 6.8 eV.", "Light of 589 nm lies above the direct gap, so the index there is the real part of a complex one, which we haven't tested and which can change fast with the wavelength. The mean index doesn't rise from 656 nm to 486, where it is 2.80 and 2.12, so it has no Abbe number.", "Sunlight (AM1.5G) offers 52.1 mA/cm² above the band gap of 0.89 eV, of which a film 500 nm thick on a mirror, with no reflection at its front, absorbs 45.7 by direct transitions. With only the radiative loss of a perfect absorber with that gap, a film's efficiency would be 25.4%. That is as uncertain as the absorption near the edge.", "The shift exceeds the gap that it corrects, so the strength of the absorption near the edge is uncertain. Where that absorption is strong, the index is uncertain too, even at long wavelengths. In a magnet one shift for all transitions is crude, and those within an ion's own shell, which colour many such crystals, are missing. If p, d or f levels of Ir form a band edge, spin–orbit coupling mixes them, which can brighten a weak or forbidden transition, though not one that parity forbids. r²SCAN misplaces the f levels of Eu, so the transitions from or to them are unreliable."]}, "run_times": {"this_property": ["HSE06 single point with band energies (8 atoms, 75 k-points, bands at 7 k-points, spin-polarised): 14 s on 16 vCPUs (AMD EPYC).", "PBEsol+U single point (8 atoms, 3×3×3 k-mesh, spin-polarised): 5 s on 4 vCPUs (AMD EPYC).", "HSE06 single point (8 atoms, 75 k-points, spin-polarised): 10 s on 16 vCPUs (AMD EPYC).", "r²SCAN single point with independent-particle optics (8 atoms, 400 k-points, 200-point k-mesh for the optics, 88 bands, k·p interpolation between the k-points, spin-polarised): 44 s on 4 vCPUs (AMD EPYC).", "r²SCAN single point with independent-particle optics (8 atoms, 400 k-points, 1 k-point for the optics, 39 empty bands, spin-polarised): 37 s on 4 vCPUs (AMD EPYC).", "Together these used 12 vCPU-minutes."]}}